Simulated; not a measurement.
{"formula": "Sr3Al2Bi4", "space_group": "C2/c", "property": "surface energy and band edges", "of": {"face": "(1 0 0)", "termination": "half a plane of Sr, with Bi at 1.63 Å beneath it as cut"}, "method": {"name": "r²SCAN+rVV10 on a slab, with HSE06 for the band edges that are marked so", "program": "dft", "known_error": "In our tests on ten faces, ionisation energies were on average 0.4 eV off in HSE06 and 0.8 in r²SCAN, and up to 1.1 and 1.7 too low (MgO), and seven faces' affinities 0.3 and 0.4 eV off on average, and up to 0.9 and 1.2; the surface energy is untested."}, "notes": ["The cut leaves half of one plane on each side, and a face that ends in a whole plane can have very different values.", "The slab is bare and stoichiometric. A learned potential (PET-OMat) chose its cut and starting positions, from which r²SCAN+rVV10 relaxed it, with its middle held. A reconstruction may have been missed.", "The remaining notes are on the crystal's structure and ground state.", "The ground state's two gaps alone don't show whether spin–orbit coupling has inverted the bands.", "Without spin–orbit coupling, the gap in r²SCAN+rVV10 of a compound of Pb, Bi or Po can be far wider than the real one, as it is in PbTe and Bi₂Te₃.", "With spin–orbit coupling a gap in r²SCAN+rVV10 is usually too narrow, unless the bands are inverted, so it needn't be nearer the real one than the gap without."], "caution": "Some of these results are doubtful; see the notes after them.", "structure": {"cell": {"a": 14.705, "b": 11.455, "c": 7.319, "beta": 91.61}, "sites": [["Sr", "4e", 0, 0.1002, 0.25], ["Sr", "8f", 0.1235, 0.375, 0.9766], ["Al", "8f", 0.2059, 0.1229, 0.5804], ["Bi", "8f", 0.1111, 0.3278, 0.4783], ["Bi", "8f", 0.1542, 0.0889, 0.9329]], "relaxed_in": "r²SCAN+rVV10", "starting_structure": "a calculated one from the Alexandria database", "slab": {"atoms": 54, "thickness_A": 22.0, "surface_cell": {"a": 7.32, "b": 11.46, "gamma": 90.0}}}, "values": {"surface_energy_J_per_m2": 0.57, "ionisation_energy_eV": 2.14, "electron_affinity_eV": 1.61, "ionisation_energy_hse06_eV": 2.17, "electron_affinity_hse06_eV": 1.55, "gap_at_face_eV": 0.53, "tensile_surface_stress_averaged_over_directions_N_per_m": 0.4, "outer_atoms_move_out_from_slab_middle_A": {"Sr": -0.32}}, "ground_state": {"method": "r²SCAN+rVV10", "program": "dft", "energy_above_hull_meV_per_atom": 13, "magnetic_order": "none"}, "notes_on_the_results": {"notes": ["The cut breaks 11.9 Sr–Bi (3.29 to 3.52 Å) bonds per nm², besides 2.4 Sr–Al (3.83 Å) contacts, for the two new faces together.", "The values leave out spin–orbit coupling, which takes the crystal's gap from 0.53 to 0.12 eV, and can move both band edges. If it inverts the bands, the real face may have states that cross the gap.", "Another cut of this face gives 0.57 J/m²."]}, "run_times": {"this_property": ["The learned potential PET-OMat, first guess at the structure, which DFT may not use (18 atoms): 9 s on 4 vCPUs (AMD EPYC).", "The learned potential PET-OMat, screening and relaxations of candidate slabs, 3 runs (at most 128 atoms): from 95 s (1 face) to 9.2 min (13 faces) on 16 vCPUs (AMD EPYC), summing to 13 min.", "r²SCAN+rVV10 relaxation in a fixed cell, 10 runs (cell with vacuum): from 35 s (36 atoms, 12 k-points, 4 steps) to 4.7 min (108 atoms, 4 k-points, 9 steps) on 16 vCPUs (Intel Xeon), summing to 17 min.", "r²SCAN+rVV10 single point, 18 runs: from 12 s (18 atoms, 4×4×4 k-mesh) to 2.7 min (108 atoms, 6 k-points, cell with vacuum) on 16 vCPUs, summing to 17 min.", "r²SCAN+rVV10 single point with band energies, 7 runs: from 9 s (18 atoms, 36 k-points, bands at 1 k-point) to 5.1 min (108 atoms, 6 k-points, bands at 12 k-points, cell with vacuum) on 16 vCPUs (Intel Xeon), summing to 15 min.", "HSE06 single point with band energies (18 atoms, 36 k-points, bands at 1 k-point): 30 s on 32 vCPUs (Intel Xeon).", "HSE06 single point, 5 runs (cell with vacuum): from 2.5 min to 6.1 min (both of those: 36 atoms, 6 k-points) on 16 vCPUs (Intel Xeon), summing to 19 min.", "Together these used 22 vCPU-hours.", "These runs were for 5 cuts of its faces together."]}}